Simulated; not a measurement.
{"formula": "Bi2(SO4)3", "space_group": "R-3", "property": "relaxed structure and formation energy", "method": {"name": "r²SCAN", "program": "dft", "known_error": "On oxides and halides in our tests, it missed measured formation enthalpies by 0.07 eV per atom and volumes by 1% on average. Its competing phases and elements may have used any of our builds. Put on one zero, their energies agreed within 0.13 meV per atom in nine of ten, but about one magnetic run in fifty ended in another state."}, "notes": ["DFT took every step of the relaxation. No distortion of lower symmetry was looked for, except any that an order of spins or orbitals brings, so the crystal may be unstable against one.", "The values with spin–orbit coupling rest on a further run, with no atom moved. All the others leave it out. In our tests on four compounds of Pb, formation energies lay 0.12 eV per atom below measured enthalpies on average without the coupling, and 0.03 below with it.", "The hull is built from a list of measured and predicted phases of these elements, in the same method. Most of those were relaxed by a learned potential and then loosely by DFT, which in a few left the potential's cell as it was.", "Without spin–orbit coupling, which lowers free atoms of Tl, Pb, Bi and Po, the cohesive energy is too high.", "A label such as Bi1 counts that element's sites, in the structure's order.", "The formation energy is relative to rhombohedral Bi, orthorhombic S₈ and O₂ molecules.", "The relaxed crystal is itself among the listed phases, one from the Materials Project.", "With spin–orbit coupling a gap in r²SCAN is usually too narrow, so it needn't be nearer the real one than the gap without."], "caution": "Some of these results are doubtful; see the notes after them.", "values": {"formation_energy_eV_per_atom": -1.444, "energy_above_hull_meV_per_atom": 25, "cohesive_energy_eV_per_atom": 4.24, "band_gap_eV": 5.05, "gap_is_direct": true, "least_direct_gap_eV": 5.05, "density_g_per_cm3": 4.07, "volume_Å3_per_atom": 16.93, "magnetic_order": "none", "formation_energy_with_spin_orbit_eV_per_atom": -1.374, "band_gap_with_spin_orbit_eV": 3.77, "least_direct_gap_with_spin_orbit_eV": 3.77, "dimensions_of_bonding": 3, "is_polar": false, "nearest_neighbours_Å": {"S–O": 1.47, "Bi–O": 2.28}, "neighbours": {"Bi1 and Bi2": "6 O at 2.28 to 2.39 Å [BiO₆ octahedron, angles 84 to 101°]", "S": "4 O (1 at 1.47, 2 at 1.48 and 1 at 1.49 Å)", "O1, O2, O3 and O4": "1 S at 1.47 to 1.49 Å and 1 Bi at 2.28 to 2.39 Å (S–O–Bi 135 to 146°)"}, "lowest_mixture_of_other_formulas": [{"formula": "Bi2O(SO4)2", "space_group": "P-1", "share_of_atoms": 0.574, "formation_energy_eV_per_atom": -1.482}, {"formula": "Bi2S6O21", "space_group": "P-1", "share_of_atoms": 0.426, "formation_energy_eV_per_atom": -1.36, "structure_is_from": "the Materials Project"}], "energy_above_that_mixture_meV_per_atom": -13}, "measured": ["Measured on Bi2(SO4)3 (phase not stated): density 5.08 g/cm³.", "Measured on Bi2(SO4)3 (phase not stated): formation enthalpy -2544.3 kJ/mol (298 K)."], "structure": {"cell": {"a": 9.114, "c": 24.011}, "sites": [["Bi", "6c", 0, 0, 0.1417], ["Bi", "6c", 0, 0, 0.3501], ["S", "18f", 0.0068, 0.2849, 0.7489], ["O", "18f", 0.006, 0.787, 0.1949], ["O", "18f", 0.0263, 0.2213, 0.0848], ["O", "18f", 0.0662, 0.4971, 0.0619], ["O", "18f", 0.091, 0.2215, 0.7105]], "relaxed_in": "r²SCAN", "before_relaxation": {"source": "a calculated one from the Alexandria database", "space_group": "R-3", "cell": {"a": 9.148, "c": 24.61}, "sites": [["Bi", "6c", 0, 0, 0.1435], ["Bi", "6c", 0, 0, 0.3484], ["S", "18f", 0.0053, 0.2891, 0.7497], ["O", "18f", 0.0083, 0.7872, 0.1958], ["O", "18f", 0.0299, 0.2204, 0.0867], ["O", "18f", 0.0768, 0.4995, 0.0641], ["O", "18f", 0.0869, 0.2268, 0.7104]]}}, "notes_on_the_results": {"notes": ["Through its 6 O, each Bi shares corners with 6 S. Through its 4 O, S shares corners with 4 Bi.", "Started from a learned potential's guess instead, DFT ends with 34 of the 34 atoms over 0.15 Å from the places that are given, by up to 0.53 Å for O, in a cell that is strained by up to 5%. That is 84 meV lower for all 34 atoms together.", "The crystal lies 25 meV per atom above another structure of this formula, one from the Materials Project in space group C2/c. That structure has a formation energy of −1.469 eV per atom and 14.3 Å³ per atom, and is listed with 34 atoms in its primitive cell. On its own mesh of k-points, that structure's gap is 5.0 eV in r²SCAN.", "No moments survive from a start with parallel spins.", "The band gap is direct, at a point near k = (0, 0, 1). The valence bands are as high at Γ, to within 0.01 eV. The conduction bands are as low at the zone-boundary point k = (0, 0, 1.5), to within 0.01 eV. Here k is in the reciprocal axes of the conventional cell.", "Without spin–orbit coupling, a wide gap in r²SCAN of an oxide of Bi is typically within about 10% of the measured edge of absorption."]}, "run_times": {"relaxation_and_ground_state": ["The learned potential PET-MAD, first guess at the structure, which DFT may not use (34 atoms): 16 s on 4 vCPUs (Intel Xeon).", "r²SCAN single point, 2 runs (34 atoms, 16 k-points): 11 s and 19 s (spin-polarised) on 4 vCPUs (AMD EPYC).", "r²SCAN single point, 3 runs (34 atoms): from 8 s (16 k-points, spin-polarised) to 12 s (4×4×4 k-mesh) on 16 vCPUs (AMD EPYC), summing to 30 s.", "r²SCAN relaxation, 3 runs (34 atoms, 16 k-points): from 5 s (2 steps) to 13 s (9 steps) on 16 vCPUs (AMD EPYC), summing to 27 s.", "r²SCAN single point with band energies, 3 runs (34 atoms, 16 k-points): from 7 s (bands at 8 k-points) to 14 s (bands at 38 k-points) on 16 vCPUs (AMD EPYC), summing to 29 s.", "r²SCAN+SOC single point with band energies, 2 runs (34 atoms, 16 k-points): 17 s (with a search for the band edges over many further k-points) and 18 s (bands at 9 k-points) on 16 vCPUs (AMD EPYC).", "Together these used 35 vCPU-minutes."]}}